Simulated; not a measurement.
{"conductor": "Mo (bcc)", "boundary": "Σ81 (778)[1-10] symmetric tilt boundary", "disorientation_deg": 60.4, "series": ["The resistance of grain boundaries in Mo (bcc): symmetric tilt about [1-10]", "The resistance of the Σ81 (778)[1-10] symmetric tilt boundary in cubic conductors"], "method": "Landauer transmission at zero bias between two semi-infinite perfect crystals, from plane-wave PAW DFT in our DFT code, in r²SCAN, PBEsol and LAK (the meta-GGA of Lebeda, Aschebrock and Kümmel), all on one structure. The junction's potential comes from a slab of 197 atoms, with about 15 Å or more of each crystal, k-points that span 38 Å or more, a Gaussian smearing of 0.1 eV and no search for lower electronic states. Each crystal's potential comes from a bulk run of its own. The plane waves fade out smoothly around 450 eV in r²SCAN, 300 eV in PBEsol and 570 eV in LAK. The conductance per area, G, is averaged over the electrons' energies at 300 K, with the atoms at rest, and is summed over 355 inequivalent k-points in r²SCAN, which the program refined. With G₁ and G₂ the perfect crystals' ballistic conductances, the specific resistance is 1/G − (1/G₁ + 1/G₂)/2, a formula that takes the arriving electrons' directions to be randomised. 1 fΩ m² is 10⁻¹⁵ Ω m². In r²SCAN, PBEsol and LAK we left out the program's second self-consistent run, at 300 K and on refined k-points.", "structure_found_by": "The clean boundary is flat, ordered and at 0 K. 735 trials on interatomic potentials, ranked by the learned potential PET-MAD, proposed its forms. r²SCAN relaxed the best in a periodic bicrystal, whose boundaries are about 13 Å apart, and this is the lowest that ended soundly, or the simplest that ties with it. It was then set between two perfect crystals at r²SCAN's lattice, which were held at the offset of that bicrystal's grains, and r²SCAN relaxed the 19 Å between them again, in a slab with about 7 Å or more of each.", "tests": "On 15 ordered grain boundaries in 11 conductors, 25 Å of each crystal in the slab changed the resistance by at most 0.5%. Relaxing a region about 10 Å thicker around each of those boundaries changed its resistance by at most 2%. As a second code, SIESTA with TBtrans repeated 200 of our smaller ordered boundaries in PBEsol, on the same structures and by the same formula. Of those, 95 had a guest, and 183 were drawn at random. It gave no result on 2 more. Our DFT code's whole resistance differed from SIESTA's by a median 1.3%, and by at most 20%.", "lab_check": "This method missed its lab check. As a share of what measured polycrystals show for each boundary crossed, which is itself uncertain by up to twofold, the median resistance of clean coincidence boundaries was about 90% in Al, 20% in Cu and 20% in Ni. Against less certain measurements it was about 50% in Au and 80% in Mo. Aluminium's coherent twin resisted 9 times as much as in its one measurement, in each of two programs. Earlier studies by this method missed too, as real boundaries in bulk metals resisted more than the calculated ones.", "doubts": ["Some of these results are doubtful; see the notes after them."], "results": {"r²SCAN": {"specific_resistance_fOhm_m2": 0.715, "conductance_per_fOhm_m2": 0.6489, "perfect_crystal's_ballistic_conductance_per_fOhm_m2": 1.21, "percent_of_channels_reflected": 46.4, "program's_estimate_of_the_k_sum's_error_in_the_conductance_percent": 0.9}, "PBEsol": {"specific_resistance_fOhm_m2": 0.688, "conductance_per_fOhm_m2": 0.6723, "perfect_crystal's_ballistic_conductance_per_fOhm_m2": 1.25, "percent_of_channels_reflected": 46.3, "program's_estimate_of_the_k_sum's_error_in_the_conductance_percent": 0.9}, "LAK": {"specific_resistance_fOhm_m2": 0.748, "conductance_per_fOhm_m2": 0.6216, "perfect_crystal's_ballistic_conductance_per_fOhm_m2": 1.16, "percent_of_channels_reflected": 46.5, "program's_estimate_of_the_k_sum's_error_in_the_conductance_percent": 0.9}}, "range_across_methods_as_percent_of_their_mean": 8.4, "resistivity_that_one_such_boundary_across_a_line_every_10_nm_would_add_uOhm_cm": {"r²SCAN": 7.15, "PBEsol": 6.88, "LAK": 7.48}, "copper_calculated_likewise": {"boundary": "Σ5 (210)[001] symmetric tilt boundary", "specific_resistance_fOhm_m2": {"r²SCAN": 0.142, "PBEsol": 0.14, "LAK": 0.146}, "this_boundary's_over_that": {"r²SCAN": 5.0, "PBEsol": 4.9, "LAK": 5.1}}, "the_boundary": {"about": "In r²SCAN, for the clean boundary in the periodic bicrystal. A bond joins atoms within 3.8 Å. An atom is disturbed if its neighbours lie, as a root mean square, over a tenth of the shortest bond from their places in either grain.", "lattice_constants_A": [3.151, 3.151, 3.151], "energy_J_m2": 2.105, "excess_volume_A3_per_A2": 0.25, "repeat's_area_A2": 63.2, "the_boundary's_plane_is": "no mirror or glide plane", "disturbed_atoms_per_nm2": 30.1, "net_bonds_missing_per_nm2": 15.8, "shortest_distances_A": {"bicrystal": {"Mo–Mo": 2.39}, "bulk": {"Mo–Mo": 2.73}}}, "its_electrons": {"method": "r²SCAN", "percent_reflected_at_0.15_eV_below_the_Fermi_level_at_it_and_0.15_eV_above": [44, 46, 49], "least_and_most_Bader_charge_e": {"between_the_crystals": {"Mo": [-0.23, 0.13]}, "in_the_lower_crystal": {"Mo": 0.01}}}, "structure": {"repeat_in_the_plane_A": [[4.4559, 0.0, 0.0], [2.2279, 14.1785, 0.0]], "lower_crystal": {"fills_the_heights_below_A": 3.437, "vectors_A": [[-4.4559, 0.0, 0.0], [-2.2279, -14.1785, 0.0], [-2.2279, -3.8509, 0.2475]], "atoms_A": [["Mo", 2.228, 7.53, 6.531]]}, "atoms_between_A": [["Mo", 4.456, 11.209, 3.565], ["Mo", 2.228, 7.371, 3.806], ["Mo", 4.456, 3.503, 4.052], ["Mo", 4.456, 13.827, 4.313], ["Mo", 2.228, 9.985, 4.56], ["Mo", 4.456, 6.133, 4.792], ["Mo", 2.228, 2.267, 5.036], ["Mo", 2.228, 12.601, 5.3], ["Mo", 4.456, 8.766, 5.539], ["Mo", 2.228, 4.91, 5.763], ["Mo", 4.456, 1.041, 6.035], ["Mo", 4.456, 11.382, 6.299], ["Mo", 2.228, 7.541, 6.529], ["Mo", 4.456, 3.664, 6.758], ["Mo", 4.456, 13.994, 7.028], ["Mo", 2.228, 10.164, 7.29], ["Mo", 4.456, 6.317, 7.503], ["Mo", 2.228, 2.436, 7.748], ["Mo", 2.228, 12.776, 8.052], ["Mo", 4.456, 8.947, 8.27], ["Mo", 2.228, 5.084, 8.442], ["Mo", 4.456, 1.212, 8.775], ["Mo", 4.456, 11.55, 9.043], ["Mo", 2.228, 7.711, 9.254], ["Mo", 4.456, 3.85, 9.449], ["Mo", 2.228, 0.007, 9.747], ["Mo", 2.228, 10.366, 10.067], ["Mo", 4.456, 6.513, 10.26], ["Mo", 2.228, 2.609, 10.474], ["Mo", 2.228, 12.919, 10.794], ["Mo", 4.456, 9.106, 10.88], ["Mo", 2.228, 5.199, 10.962], ["Mo", 4.456, 1.51, 11.55], ["Mo", 4.456, 11.789, 11.92], ["Mo", 2.228, 8.085, 12.096], ["Mo", 4.456, 4.09, 12.153], ["Mo", 2.228, 0.213, 12.264], ["Mo", 2.228, 5.733, 13.29], ["Mo", 4.456, 9.505, 13.335], ["Mo", 2.228, 13.369, 13.466], ["Mo", 2.228, 3.03, 13.514], ["Mo", 4.456, 6.96, 13.97], ["Mo", 2.228, 10.817, 14.064], ["Mo", 2.228, 0.595, 14.665], ["Mo", 4.456, 4.345, 14.797], ["Mo", 2.228, 8.229, 14.965], ["Mo", 4.456, 12.075, 15.056], ["Mo", 4.456, 1.783, 15.439], ["Mo", 2.228, 5.578, 15.787], ["Mo", 4.456, 9.456, 15.918], ["Mo", 2.228, 13.273, 16.157], ["Mo", 2.228, 2.98, 16.469], ["Mo", 4.456, 6.83, 16.711], ["Mo", 2.228, 10.7, 16.873], ["Mo", 2.228, 0.33, 17.205], ["Mo", 4.456, 4.193, 17.461], ["Mo", 2.228, 8.068, 17.673], ["Mo", 4.456, 11.899, 17.89], ["Mo", 4.456, 1.567, 18.171], ["Mo", 2.228, 5.434, 18.456], ["Mo", 4.456, 9.292, 18.653], ["Mo", 2.228, 13.117, 18.904], ["Mo", 2.228, 2.787, 19.175], ["Mo", 4.456, 6.66, 19.425], ["Mo", 2.228, 10.51, 19.647], ["Mo", 2.228, 0.169, 19.905], ["Mo", 4.456, 4.015, 20.167], ["Mo", 2.228, 7.887, 20.406], ["Mo", 4.456, 11.723, 20.643], ["Mo", 4.456, 1.391, 20.902], ["Mo", 2.228, 5.249, 21.142], ["Mo", 4.456, 9.111, 21.381], ["Mo", 2.228, 12.951, 21.631], ["Mo", 2.228, 2.627, 21.89], ["Mo", 4.456, 6.478, 22.13]], "upper_crystal": {"fills_the_heights_above_A": 22.257, "vectors_A": [[4.4559, 0.0, 0.0], [2.2279, 14.1785, 0.0], [2.2279, 3.8509, 0.2475]], "atoms_A": [["Mo", 4.456, 6.649, 19.41]]}}, "notes_on_the_results": {"doubts": ["In the transmission's longer slab r²SCAN leaves a force of 0.15 eV/Å on a relaxed atom."]}, "run_times": ["r²SCAN relaxation between two leads, in our DFT code (131 atoms): 23 s on one H200.", "r²SCAN transmission in our DFT code (197 atoms): 2,883 s on 32 vCPUs (AMD EPYC).", "PBEsol transmission in our DFT code (197 atoms): 2,736 s on 32 vCPUs (AMD EPYC).", "LAK transmission in our DFT code (197 atoms): 294 s on one H100."]}